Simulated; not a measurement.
{"conductor": "CuAl2 (θ phase)", "boundary": "(101)[010] symmetric tilt boundary", "disorientation_deg": 77, "guest": "Mg in place of Al", "series": ["The resistance that guests add to the (101)[010] symmetric tilt boundary of CuAl2 (θ phase)", "The resistance that Mg adds to conductors' grain boundaries"], "method": "Landauer transmission at zero bias between two semi-infinite perfect crystals, from plane-wave PAW DFT in our DFT code, in r²SCAN, PBEsol and LAK (the meta-GGA of Lebeda, Aschebrock and Kümmel), all on one structure. The junction's potential comes from a slab of 81 atoms, with about 15 Å or more of each crystal, k-points that span 38 Å or more, a Gaussian smearing of 0.1 eV and no search for lower electronic states. Each crystal's potential comes from a bulk run of its own. The plane waves fade out smoothly around 450 eV in r²SCAN, 360 eV in PBEsol and 570 eV in LAK. The conductance per area, G, is averaged over the electrons' energies at 300 K, with the atoms at rest, and is summed over 1,934 inequivalent k-points in r²SCAN, which the program refined. With G₁ and G₂ the perfect crystals' ballistic conductances, the specific resistance is 1/G − (1/G₁ + 1/G₂)/2, a formula that takes the arriving electrons' directions to be randomised. 1 fΩ m² is 10⁻¹⁵ Ω m². Those sizes and methods are of the cell with 4.34 guests per nm². The clean boundary has the same cutoffs, in its own repeat.", "structure_found_by": "The clean boundary is flat, ordered and at 0 K. 2,770 trials on interatomic potentials, ranked by the learned potential PET-MAD, proposed its forms, at the crystal's own composition. r²SCAN relaxed the best in a periodic bicrystal, whose boundaries are about 13 Å apart, and this is the lowest that ended soundly, or the simplest that ties with it. It was then set between two perfect crystals at r²SCAN's lattice, which were held at the offset of that bicrystal's grains, and r²SCAN relaxed the 21 Å between them again, in a slab with about 7 Å or more of each. At 1.08 guests per nm², a learned potential proposed the guest's sites, r²SCAN relaxed 5 of them, and the lowest sound one was taken. Each denser cell starts from that site in a smaller repeat, with no new search, so it needn't be the lowest form at its coverage, and whether it would form wasn't calculated. Every cell was relaxed as a bicrystal with guests at one of its two boundaries, whose grains could part and slide, and then between perfect crystals as the clean one was. The guests are an ordered array, and not a random one. The dilute guest had no moment over 0.1 μB, so no cell has spin.", "tests": "On 15 ordered grain boundaries in 11 conductors, 25 Å of each crystal in the slab changed the resistance by at most 0.5%. Relaxing a region about 10 Å thicker around each of those boundaries changed its resistance by at most 2%. As a second code, SIESTA with TBtrans repeated 200 of our smaller ordered boundaries in PBEsol, on the same structures and by the same formula. Of those, 95 had a guest, and 183 were drawn at random. It gave no result on 2 more. Our DFT code's whole resistance differed from SIESTA's by a median 1.3%, and by at most 20%. In seven null tests, in which the guest was the host's own atom in a shaken supercell, the resistance came within 1.5% of the clean boundary's, and our margin for a real change is twice that. Without the refined run, what the guests add in the main method moved by a median 0.2% of the clean boundary's resistance, and by at most 3%, in 51 cells of 19 cases. A null test at copper's coherent twin was then 3.6% off, so without that run the margin is 7% at a boundary that reflects under a tenth.", "lab_check": "We found no usable measurement of what a known amount of an impurity adds to a boundary's resistance. On elemental metals' clean boundaries this method missed its lab check, as in earlier studies, since real polycrystals resisted up to several times as much.", "the_dilute_site": {"about": "In r²SCAN, PBEsol and RPBE, on r²SCAN's structures, scaled to each method's lattice, at a fixed length and at 0 K. A negative energy favours the boundary over the guest's lowest such site in the bulk. In 20 tests, twice the area moved such an energy by about 0.04 eV on average (3 to 6% of the mean size), and by 0.2 eV at most. The lab check above isn't of these energies.", "sort": "in place of Al", "distance_from_the_boundary's_plane_A": 1.52, "segregation_energy_eV": {"r²SCAN": -0.29, "PBEsol": -0.27, "RPBE": -0.28}}, "by_coverage": [{"guests_per_nm2": 1.08, "guests'_spacing_along_their_rows_and_between_those_A": [9.8, 9.5], "doubts": ["Some of these results are doubtful; see the notes after them."], "results": {"r²SCAN": {"specific_resistance_fOhm_m2": 0.694, "conductance_per_fOhm_m2": 0.5817, "perfect_crystal's_ballistic_conductance_per_fOhm_m2": 0.976, "percent_of_channels_reflected": 40.4, "program's_estimate_of_the_k_sum's_error_in_the_conductance_percent": 0.7}, "PBEsol": {"specific_resistance_fOhm_m2": 0.657, "conductance_per_fOhm_m2": 0.6077, "perfect_crystal's_ballistic_conductance_per_fOhm_m2": 1.01, "percent_of_channels_reflected": 39.9, "program's_estimate_of_the_k_sum's_error_in_the_conductance_percent": 0.7}, "LAK": {"specific_resistance_fOhm_m2": 0.706, "conductance_per_fOhm_m2": 0.5711, "perfect_crystal's_ballistic_conductance_per_fOhm_m2": 0.957, "percent_of_channels_reflected": 40.3, "program's_estimate_of_the_k_sum's_error_in_the_conductance_percent": 0.7}}, "clean_boundary's_specific_resistance_fOhm_m2": {"r²SCAN": 0.669, "PBEsol": 0.637, "LAK": 0.677}, "added_resistance_fOhm_m2": {"r²SCAN": 0.026, "PBEsol": 0.02, "LAK": 0.03}, "added_as_percent_of_the_clean": {"r²SCAN": 4, "PBEsol": 3, "LAK": 4}, "agreement": "All 3 methods with a value have it raise the resistance, by 3% to 4%.", "in_r²SCAN": {"guest's_neighbours_within_1.25_times_its_shortest_bonds_A": {"Cu": [2.66, 2.66, 2.68, 2.69], "Al": [2.98, 2.98, 3.03, 3.03, 3.05, 3.06, 3.07, 3.09, 3.17, 3.28]}, "widening_over_the_clean_boundary_A": 0.02, "grains'_slide_from_the_start_A": 0.01, "largest_change_in_a_distance_under_3.5_A_from_the_start_A": 0.02, "guest's_Bader_charge_e": "left out, as the program doubted its basins"}, "notes_on_the_results": {"doubts": ["In r²SCAN and PBEsol and LAK this cell or the clean one lacks the second, refined self-consistent run, so their difference is less sure."]}}, {"guests_per_nm2": 4.34, "guests'_spacing_along_their_rows_and_between_those_A": [4.9, 4.7], "doubts": ["Some of these results are doubtful; see the notes after them."], "results": {"r²SCAN": {"specific_resistance_fOhm_m2": 0.837, "conductance_per_fOhm_m2": 0.5375, "perfect_crystal's_ballistic_conductance_per_fOhm_m2": 0.977, "percent_of_channels_reflected": 45.0, "program's_estimate_of_the_k_sum's_error_in_the_conductance_percent": 0.6}, "PBEsol": {"specific_resistance_fOhm_m2": 0.77, "conductance_per_fOhm_m2": 0.5686, "perfect_crystal's_ballistic_conductance_per_fOhm_m2": 1.01, "percent_of_channels_reflected": 43.8, "program's_estimate_of_the_k_sum's_error_in_the_conductance_percent": 0.7}, "LAK": {"specific_resistance_fOhm_m2": 0.861, "conductance_per_fOhm_m2": 0.525, "perfect_crystal's_ballistic_conductance_per_fOhm_m2": 0.958, "percent_of_channels_reflected": 45.2, "program's_estimate_of_the_k_sum's_error_in_the_conductance_percent": 0.6}}, "clean_boundary's_specific_resistance_fOhm_m2": {"r²SCAN": 0.669, "PBEsol": 0.637, "LAK": 0.677}, "added_resistance_fOhm_m2": {"r²SCAN": 0.168, "PBEsol": 0.133, "LAK": 0.184}, "added_as_percent_of_the_clean": {"r²SCAN": 25, "PBEsol": 21, "LAK": 27}, "agreement": "All 3 methods with a value have it raise the resistance, by 21% to 27%.", "in_r²SCAN": {"guest's_neighbours_within_1.25_times_its_shortest_bonds_A": {"Cu": [2.62, 2.63, 2.68, 2.69], "Al": [2.92, 2.98, 2.99, 3.06, 3.09, 3.1, 3.17, 3.2, 3.23]}, "widening_over_the_clean_boundary_A": 0.13, "grains'_slide_from_the_start_A": 0.05, "largest_change_in_a_distance_under_3.5_A_from_the_start_A": 0.11, "guest's_Bader_charge_e": 1.57}, "notes_on_the_results": {"doubts": ["In r²SCAN and PBEsol and LAK this cell or the clean one lacks the second, refined self-consistent run, so their difference is less sure."]}}], "the_boundary": {"about": "In r²SCAN, for the clean boundary in the periodic bicrystal. A bond joins unlike atoms within 3.2 Å. An atom is disturbed if its neighbours lie, as a root mean square, over a tenth of the shortest bond from their places in either grain. So small an energy is sensitive to the k-points. ", "lattice_constants_A": [6.001, 6.001, 4.8], "energy_J_m2": 0.232, "excess_volume_A3_per_A2": 0.16, "repeat's_area_A2": 23.1, "the_boundary's_plane_is": "a mirror", "disturbed_atoms_per_nm2": 13.0, "net_bonds_missing_per_nm2": 0.0, "shortest_distances_A": {"bicrystal": {"Al–Al": 2.66, "Al–Cu": 2.4, "Cu–Cu": 2.41}, "bulk": {"Al–Al": 2.7, "Al–Cu": 2.56, "Cu–Cu": 2.4}}}, "structure_at_4.34_guests_per_nm2": {"guest's_place_among_the_atoms_between_counted_from_0": 14, "repeat_in_the_plane_A": [[3.0007, 3.8423, 0.0], [-3.0007, 3.8423, 0.0]], "lower_crystal": {"fills_the_heights_below_A": 2.883, "vectors_A": [[3.0007, 3.8423, 0.0], [-3.0007, 3.8423, 0.0], [0.0, 2.9978, 3.7484]], "atoms_A": [["Cu", 3.0, 5.449, 3.82], ["Cu", 3.0, 6.948, 5.694], ["Al", 6.957, 3.953, 3.48], ["Al", 2.045, 4.601, 6.034], ["Al", 3.956, 3.102, 4.16], ["Al", 5.045, 5.452, 5.354]]}, "atoms_between_A": [["Al", 0.961, 3.949, 3.468], ["Cu", 0.002, 1.608, 3.808], ["Al", -2.041, 3.109, 4.168], ["Al", -0.949, 5.444, 5.344], ["Cu", 0.016, 3.101, 5.682], ["Al", 2.064, 4.593, 6.018], ["Al", -2.025, 3.097, 7.21], ["Cu", 0.028, 4.595, 7.559], ["Al", 0.985, 2.242, 7.879], ["Al", 2.081, 4.588, 9.096], ["Cu", 0.02, 6.096, 9.431], ["Al", -0.924, 3.706, 9.743], ["Al", 0.977, 2.199, 10.955], ["Cu", -2.909, 3.758, 11.349], ["Mg", 0.903, 5.145, 11.789], ["Al", 2.036, 2.889, 13.371], ["Cu", 0.061, 1.409, 13.381], ["Al", -1.001, 3.659, 13.714], ["Al", 0.986, 5.168, 14.987], ["Cu", 0.052, 7.564, 15.395], ["Al", 0.965, 2.182, 15.743], ["Al", -0.92, 3.687, 16.895], ["Cu", 0.038, 6.026, 17.234], ["Al", 2.08, 4.538, 17.586], ["Al", 0.993, 2.188, 18.774], ["Cu", 0.034, 4.536, 19.104], ["Al", -2.01, 3.04, 19.447], ["Al", 2.077, 4.535, 20.637], ["Cu", 0.029, 3.041, 20.975], ["Al", -0.934, 5.387, 21.315], ["Al", -2.028, 3.05, 22.496], ["Cu", 0.014, 1.551, 22.852], ["Al", 0.971, 3.896, 23.188]], "upper_crystal": {"fills_the_heights_above_A": 23.779, "vectors_A": [[-3.0007, -3.8423, 0.0], [3.0007, -3.8423, 0.0], [0.0, -2.9978, 3.7484]], "atoms_A": [["Cu", 6.01, 3.053, 20.967], ["Cu", 6.01, 1.554, 22.842], ["Al", 2.054, 4.549, 20.627], ["Al", 6.966, 3.901, 23.182], ["Al", 5.055, 5.4, 21.308], ["Al", 3.965, 3.05, 22.501]]}}, "run_times": ["r²SCAN relaxation between two leads, in our DFT code (57 atoms): 10 s on one H200.", "r²SCAN relaxation of a bicrystal and its third vector, in our DFT code (168 atoms): 43 s on 32 vCPUs (AMD EPYC).", "r²SCAN relaxation of a bicrystal and its third vector, in our DFT code (168 atoms): 11 s on one H200.", "r²SCAN relaxation between two leads, in our DFT code, 2 runs (57 to 228 atoms): 37 to 167 s each on 32 vCPUs (AMD EPYC).", "r²SCAN transmission in our DFT code, 2 runs (81 to 324 atoms): 83 to 429 s each on one H100.", "PBEsol transmission in our DFT code, 2 runs (81 to 324 atoms): 62 to 353 s each on one H100.", "LAK transmission in our DFT code, 2 runs (81 to 324 atoms): 107 to 564 s each on one H100.", "r²SCAN transmission in our DFT code (81 atoms): 820 s on 32 vCPUs (Intel Xeon).", "PBEsol transmission in our DFT code (81 atoms): 2,052 s on 32 vCPUs (Intel Xeon).", "LAK transmission in our DFT code (81 atoms): 1,171 s on 32 vCPUs (AMD EPYC).", "r²SCAN relaxation of a bicrystal and its third vector, in our DFT code, 2 runs (42 atoms): 17 to 35 s each on 16 vCPUs (AMD EPYC)."]}